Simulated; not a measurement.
{"property": "binding of a point defect to a dislocation", "host": "BP", "host_structure": "zinc-blende", "dislocation": "30° Shockley partial", "burgers_vector": "1/6⟨112⟩, 1.85 Å long", "line": "⟨110⟩", "glide_plane": "{111}", "core": "P core", "form": "glide set, with its core atoms paired along the line", "defect": "S in place of P", "series": ["Substitutes for P, and its vacancy, at the 30° Shockley partial (P core) in BP, by defect", "S in place of P at the dislocations of BP, by dislocation"], "definition": "The defect's energy in the perfect crystal less that at its best place found at the core, each over the same cell without it, so that a positive value means attraction. The defect is defined by the atoms added and removed, and may take any shape. The main value has the Fermi level at the middle of each method's own gap, and on each side the charge that HSE06 makes stable there, among those found. The cores' own bands keep their filling.", "cell": "A periodic cell of 576 atoms, 12.8 Å long along the line, has two straight dislocations of opposite sign, joined by a ribbon of intrinsic stacking fault. Each lies 15 Å from the nearest other, and the cell was strained to cancel its mean stress, except along the line. The two cores are chemically unlike, and can carry opposite charges, which shifts each one's electrostatic potential. One dislocation takes the defect.", "method": "Plane-wave PAW DFT in our DFT code, at 0 K, with no vibrations or spin–orbit coupling. Every run has a cutoff of 330 eV (the middle of its fade, and below the program's default for many elements) and Gaussian smearing of 0.01 eV. r²SCAN relaxed the structures, at its own lattice. The values in HSE06 and a dielectric-dependent r²SCAN hybrid (11.4% exact exchange, which is 1/ε∞ in r²SCAN) are single points on those. Each supercell's energy follows our DFT code's search for lower electronic states, magnetic ones included. The reference is a perfect supercell of 576 atoms with the same length along the line. Forces are under 0.02 eV/Å, at the k-point (¼, ¼, ¼). Charged cells have Kumagai and Oba's correction, with r²SCAN's static permittivity (a mean of 8.8), and the two cells are aligned by the potential at the atoms farthest from the cores. A charge counts only where our own test finds its carriers bound to the defect, and not spread through the cell or along a core. A carrier that only a hybrid's own relaxation would trap is missed.", "search": "At the core the learned potential PET-MAD made 62 relaxations, from unlike sites and from random leaps. At each charge of the main search another learned potential relaxed 42 starts. DFT relaxed 20 structures: the lowest of those and some sites picked for their strain or bonding, and at other charges its own lowest and some with a bond opened, and some for their likeness to the crystal's best. The perfect crystal was searched likewise, with 3 in DFT.", "known_errors": "This kind of calculation missed its small check against measurements. In Si, r²SCAN binds neutral O 44% and neutral B 90% more strongly than measured, and neutral Au 53% more weakly, though measurements average over sites. A weaker check of sites, mostly against images of nitride alloys, passed with 9 of 10: in eight cases in GaN, AlN and diamond (four from one experiment) r²SCAN puts the solute on the observed side of the core, as its size alone would, and in GaN it picks the dislocation that gathers more Al, but not the one that gathers more Mg. Binding energies in other hosts, and the charge levels, are unchecked. In 15 repeats, a cell with 1.8 times the atoms changed r²SCAN's binding by 0.025 eV (3%) on average, and by up to 0.08 eV (20%) for a charged dopant in GaAs. In 5, a longer line changed it by 0.016 eV (1%) on average. In 29 random cases, two searches from different seeds, one twice as wide and neither with exchanges of atoms, gave main values within 0.05 eV in 25. For a vacancy and an interstitial in SiC they differed by 0.6 and 0.7 eV (19 and 66%). In 6 cases the energy at some charge differed by over 0.1 eV, so the other charges and the levels are less sure. On 67 bindings in 14 semiconductors, r²SCAN in VASP differed by 0.024 eV (2%) on average, and at most by 0.18 eV (43%), for Cu in InP. That leaves out five in which VASP ended in another spin state, and those in which it gave no value. In 58 tests of r²SCAN, PBEsol and RPBE on small cells, these settings gave forces within 0.5% of those at 600 eV with the default cores.", "doubts": ["A charged defect's binding here includes the electrostatic potential of a charged line, which depends on the distance to the other core, and in a real crystal on its screening."], "charge": {"at_the_core": -1, "in_the_perfect_crystal": 1}, "binding_energy_eV": {"r²SCAN": 1.01, "HSE06": 0.85, "dielectric-dependent r²SCAN hybrid": 0.98}, "agreement": "All find attraction. They span 0.16 eV, or 17% of their mean size.", "by_charge": {"+1": {"r²SCAN at the core": "4 B at 1.92–1.98 Å, 0.0 μB, and metastable, as freeing carriers to a band gains 0.12 eV", "r²SCAN in the perfect crystal": "4 B at 1.99 Å, 0.0 μB"}, "0": {"r²SCAN at the core": "3 B at 1.90–1.92 Å, 1.0 μB", "r²SCAN in the perfect crystal": "leaves electrons in a band"}, "−1": {"r²SCAN at the core": "3 B at 1.90–1.92 Å, 0.0 μB", "r²SCAN in the perfect crystal": "leaves electrons in a band"}, "−3": {"r²SCAN at the core": "leaves electrons in a band", "r²SCAN in the perfect crystal": "not calculated"}}, "charge_levels": {"about": "Transitions between the charges that count, in eV above the perfect crystal's valence edge, so with no shallow, hydrogen-like ones. HSE06 has only the charges that r²SCAN makes stable, or nearly so, in or near its gap, at the core or in the crystal. The core's are given only within the window in which the clean core stays neutral, as judged by the clean array's bands and by opening a bond to trap two carriers.", "r²SCAN": {"crystal's_gap": 1.42, "in_the_perfect_crystal": "none found", "window": [0.15, 1.15], "at_the_core": {"0/−1": 0.37}, "binding_eV_with_the_Fermi_level_at_the_window's_ends": [0.12, 1.9]}, "HSE06": {"crystal's_gap": 1.96, "in_the_perfect_crystal": "none found", "window": [0.16, 1.68], "at_the_core": {"+1/0": 0.31, "0/−1": 0.64}, "binding_eV_with_the_Fermi_level_at_the_window's_ends": [-0.16, 2.25]}}, "by_place": {"about": "r²SCAN's binding at each unlike place that it relaxed, with the charge +1 there and in the perfect crystal. It leaves out 4 where the defect didn't hold that charge or the other dislocation changed, which may be lower.", "columns": ["x from the core's middle (Å)", "y", "the clean site's volume (% over the crystal's)", "nearest atoms", "binding (eV)"], "rows": [[-8.9, 7.2, 0.0, "4 B at 1.98–2.00 Å", 0.02, "between the dislocations"], [0.9, -3.5, -5.1, "4 B at 1.92–1.98 Å", -0.15], [1.5, 1.9, 3.9, "4 B at 1.93–2.30 Å", -0.2], [1.4, 1.9, 4.8, "4 B at 1.92–2.25 Å", -0.2], [0.8, -3.4, -0.4, "4 B at 1.94–2.03 Å", -0.29]]}, "structures_in_r²SCAN": {"about": "Of the main states. Atoms are given in Å from the guest, with z along the line, and at the core y normal to {111}. The crystal's nearest neighbours are 1.96 Å apart. A Löwdin charge depends on its basis, and suits only a comparison of the two places.", "clean_core": {"period_ang": 6.42, "in_6.42_ang_of_line": {"rings_of_3_4_5_or_7_atoms": {"5": 3}, "atoms_without_their_four_usual_neighbours": {"P bonded to 3 B and 1 P": 2}}, "shortest_and_longest_bonds_ang": {"B–P": [1.9, 2.08], "P–P": [2.35, 2.35]}, "least_and_greatest_bond_angle_deg": [92, 123]}, "at_the_core": {"ang_from_the_core's_middle": 0.9, "side": "the extra half-plane's (compressed)", "clean_site's_Voronoi_volume_percent_over_the_crystal's": 9.4, "clean_site's_neighbours": {"B": 3, "P": 1}, "electron's_potential_energy_at_the_clean_site_over_the_far_atoms'_eV": -0.73, "nearest_atoms": "3 B at 1.90–1.92 Å", "ang_off_its_site": 0.66, "host_atoms_that_moved_over_0.3_bonds": 1, "Lowdin_charge_e": 0.37, "moment_added_to_the_cell_muB": 0.0, "charge_correction_eV": 0.1, "atoms": ["S 0.00 0.00 0.00", "B 0.02 -1.89 0.20", "B 1.72 0.81 -0.08", "B -1.65 0.82 0.53", "P -2.59 0.17 -1.12", "P 0.93 -2.51 -1.45", "P 2.63 0.17 1.56", "P -1.82 -2.49 0.33", "P 2.65 0.16 -1.67", "P 1.50 2.76 -0.37", "P 0.92 -2.49 1.80", "P -1.42 2.79 0.84", "B -1.62 0.82 -2.73", "P -2.59 0.17 2.13", "P 0.03 -0.02 -3.42", "B -2.70 -1.81 -1.24"]}, "in_the_perfect_crystal": {"nearest_atoms": "4 B at 1.99 Å", "ang_off_its_site": 0.0, "host_atoms_that_moved_over_0.3_bonds": 0, "Lowdin_charge_e": 0.66, "moment_added_to_the_cell_muB": 0.0, "charge_correction_eV": 0.11, "atoms": ["S 0.00 0.00 0.00", "B -0.94 0.66 -1.62", "B 0.00 -1.99 0.00", "B -0.94 0.66 1.62", "B 1.88 0.66 0.00", "P -0.92 2.63 -1.60", "P -2.79 -0.01 -1.60", "P -0.92 2.63 1.60", "P -2.79 -0.01 1.60", "P 0.93 -2.62 -1.61", "P 0.93 -2.62 1.61", "P 0.01 -0.01 -3.21", "P 2.78 -0.01 1.61", "P 1.85 2.63 0.00", "P 0.01 -0.01 3.21", "P 2.78 -0.01 -1.61", "P -1.86 -2.62 0.00"]}}, "run_times": ["r²SCAN relaxation of the host alone in the dipole's cell, with a search for lower electronic states, in our DFT code (576 atoms): 23 s on one H100.", "a search of a defect's sites and shapes, with the learned potential PET-MAD, 2 runs (576 atoms): 238 to 468 s each on 16 vCPUs (AMD EPYC 9755).", "r²SCAN relaxation of the defect in the dipole's cell, with a search for lower electronic states, in our DFT code, 20 runs (576 atoms): 19 to 85 s each on one H100.", "relaxations with a learned potential, and not DFT, 7 runs (576 atoms): 3 to 9 s each on one shared H100.", "r²SCAN relaxation of the host after the guest has left, in the dipole's cell, with a search for lower electronic states, in our DFT code (576 atoms): 22 s on one H100.", "HSE06 single point of the defect in the dipole's cell, with a search for lower electronic states, in our DFT code, 3 runs (576 atoms): 32 to 40 s each on one H100.", "HSE06 single point of the host alone in the dipole's cell, with a search for lower electronic states, in our DFT code (576 atoms): 33 s on one H100.", "r²SCAN relaxation of carriers that the clean core traps, in the dipole's cell, with a search for lower electronic states, in our DFT code, 2 runs (576 atoms): 20 to 26 s each on one H100.", "HSE06 single point of carriers that the clean core traps, in the dipole's cell, with a search for lower electronic states, in our DFT code (576 atoms): 36 s on one H100.", "dielectric-dependent r²SCAN hybrid single point of the defect in the dipole's cell, with a search for lower electronic states, in our DFT code (576 atoms): 45 s on one H100.", "dielectric-dependent r²SCAN hybrid single point of the host alone in the dipole's cell, with a search for lower electronic states, in our DFT code (576 atoms): 44 s on one H100.", "r²SCAN relaxation of the host alone in the perfect supercell, with a search for lower electronic states, in our DFT code (576 atoms): 20 s on one H100.", "r²SCAN relaxation of the defect in the perfect supercell, with a search for lower electronic states, in our DFT code, 3 runs (576 atoms): 20 to 33 s each on one H100.", "HSE06 single point of the defect in the perfect supercell, with a search for lower electronic states, in our DFT code (576 atoms): 32 s on one H100.", "HSE06 single point of the host alone in the perfect supercell, with a search for lower electronic states, in our DFT code (576 atoms): 32 s on one H100.", "dielectric-dependent r²SCAN hybrid single point of the defect in the perfect supercell, with a search for lower electronic states, in our DFT code (576 atoms): 45 s on one H100.", "dielectric-dependent r²SCAN hybrid single point of the host alone in the perfect supercell, with a search for lower electronic states, in our DFT code (576 atoms): 41 s on one H100."]}